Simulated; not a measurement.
{"formula": "CsKTl2I4", "space_group": "P2/m", "property": "spin–orbit splittings at the band edges", "method": {"name": "r²SCAN with spin–orbit coupling", "program": "dft", "known_error": "In our tests on 11 semiconductors with no atom heavier than tellurium, r²SCAN's split-off energies were typically 5% under the measured ones (in Carrier and Wei, arXiv:cond-mat/0403409), while its gaps are usually too narrow, and its spin splittings have had only one test against measurement (Sakano et al., arXiv:1205.3005)."}, "notes": ["The bands, and so the gap, were made self-consistent with spin–orbit coupling, with no atom moved.", "The crystal has an inversion, which with time reversal keeps every level twofold, so no band's spins are split.", "The ground state's gap with the coupling is from another run, whose band edges were sought in another way.", "Coordinates of k are in the reciprocal axes of the conventional cell.", "The remaining notes are on the crystal's structure and ground state.", "Without spin–orbit coupling, the gap in r²SCAN+rVV10 of a halide of Tl or Pb is typically about 10% too narrow.", "With spin–orbit coupling a gap in r²SCAN+rVV10 is usually too narrow, so it needn't be nearer the real one than the gap without."], "structure": {"cell": {"a": 8.786, "b": 5.044, "c": 8.798, "beta": 109.22}, "sites": [["Cs", "1a", 0, 0, 0], ["K", "1f", 0, 0.5, 0.5], ["Tl", "1e", 0.5, 0.5, 0], ["Tl", "1g", 0.5, 0, 0.5], ["I", "2m", 0.2588, 0, 0.7419], ["I", "2n", 0.2676, 0.5, 0.2673]], "relaxed_in": "r²SCAN+rVV10", "starting_structure": "a calculated one from the Alexandria database"}, "values": {"r²SCAN_gap_without_the_coupling_eV": 3.26, "r²SCAN_gap_with_the_coupling_eV": 2.9, "valence_top_at": "zone-boundary point k = (0, 0.5, 0.5)", "conduction_bottom_at": "zone-boundary point k = (0.5, 0, 0)", "valence_spin_splitting_meV": 0, "valence_spin_splitting_coefficient_α_eV_Å": 0, "conduction_spin_splitting_meV": 0, "conduction_spin_splitting_coefficient_α_eV_Å": 0}, "ground_state": {"method": "r²SCAN+rVV10", "program": "dft", "energy_above_hull_meV_per_atom": 40, "magnetic_order": "none"}, "notes_on_the_results": {"notes": ["Without the coupling, neither edge is a threefold level that lies clear of the other bands, so no split-off energy is given."]}, "run_times": {"this_property": ["r²SCAN single point, 2 runs (8 atoms): 9 s (32 k-points) and 21 s (120 k-points) on 4 vCPUs (Intel Xeon).", "r²SCAN single point with band energies, 2 runs (8 atoms, 32 k-points): 15 s (bands at 30 k-points) and 19 s (bands at 48 k-points) on 4 vCPUs (Intel Xeon).", "r²SCAN+SOC single point with band energies (8 atoms, 32 k-points, with a search for the band edges over many further k-points): 16 s on 16 vCPUs (Intel Xeon).", "Together these used 8.5 vCPU-minutes."]}}